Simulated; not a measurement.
{"formula": "KAmSe4", "space_group": "P4/nbm", "property": "phonon spectrum", "method": {"name": "harmonic phonons by finite displacements in r²SCAN+rVV10", "program": "The DFT code for the forces and phonopy 4.13 for the interpolation, with our own scripts for the force constants and sums", "known_error": "In our tests on crystals that r²SCAN makes magnetic metals, the highest optical frequency at Γ, without any longitudinal shift, was typically 4% from the measured one and at worst 19% (12 crystals), but it gave a stable ferromagnet (hcp Co) a large imaginary mode in two programs."}, "notes": ["The force constants are from frozen waves at 6 distinct wavevectors, on a superlattice that is at least 12 Å across. The softest waves were calculated again with more k-points.", "The electrons are smeared by 0.15 eV, which weakens any anomaly that comes from the Fermi surface.", "The sums over the modes are given whether or not the crystal survives to each temperature, and leave out anharmonicity, thermal expansion, the electrons' part and the spins' part.", "The k-points can move a metal's low modes far: in our tests a denser mesh raised one by half in one metal, and made a large imaginary one real in another.", "An instability that the Fermi surface causes between the calculated wavevectors could be missed, as could a weak one to a uniform strain.", "The Debye temperature is that of a Debye spectrum with the same mean frequency, and can lie far from the usual one, which rests on the sound waves.", "The dispersion's lines are in the reciprocal axes of the conventional cell, and run from Γ up to the wave that doubles the primitive cell. A point with * is interpolated, which is least sure for the lowest branches, and can make a real mode imaginary.", "The vibrations are calculated without spin–orbit coupling, which can shift them with such heavy atoms.", "We haven't tested the vibrations of any compound of Np, Pu, Am or Cm against measurement.", "The remaining notes are on the crystal's structure and ground state.", "Nearly all the compounds of Am from which the hull is built are copies of like elements' compounds, so a missing competing phase is likelier than usual.", "A partly filled 5f shell has several states in r²SCAN, and a calculation can end in one that is up to 0.1 eV per atom above the lowest, with another gap and another ranking of the magnetic orders. In our tests against measurement, r²SCAN bound trivalent americium too weakly, by about 0.8 eV for each Am atom, and tetravalent by 0.4. So it can make americium divalent where it really isn't.", "The ground state's moments on americium are the spins alone, without the orbital moments that spin–orbit coupling brings. In trivalent americium, the usual kind, the orbital moment cancels the spin, so americium may really have no moment.", "r²SCAN puts the filled 5f levels of americium too high and the empty ones too low, which can close a gap, and then makes its magnetic order unreliable.", "r²SCAN+rVV10 can give a metal moments that are too large, or that the real one lacks, and can choose the wrong order."], "caution": "The crystal's structure or ground state is in some doubt; see the notes after the results.", "structure": {"origin_choice": 2, "cell": {"a": 6.253, "c": 8.326}, "sites": [["K", "2a", 0.25, 0.25, 0], ["Am", "2b", 0.25, 0.25, 0.5], ["Se", "8m", 0.1149, 0.8851, 0.2832]], "relaxed_in": "r²SCAN+rVV10", "starting_structure": "a calculated one, made by putting other elements into a structure from the Materials Project or the Crystallography Open Database, with its cell estimated from like compounds, by learned potentials and a fit to DFT's volumes"}, "values": {"has_imaginary_modes": false, "highest_frequency_cm-1": 264, "optical_frequencies_at_gamma_cm-1": [46, 68, 68, 76, 76, 79, 79, 98, 98, 98, 98, 98, 101, 103, 104, 111, 116, 121, 121, 125, 125, 129, 129, 141, 141, 143, 147, 150, 150, 248, 252, 262, 264], "frequencies_at_zone_boundary_cm-1": {"Z": [23, 23, 41, 50, 66, 66, 70, 70, 82, 82, 88, 93, 99, 99, 99, 102, 102, 104, 115, 115, 117, 120, 120, 123, 138, 138, 139, 139, 143, 147, 148, 155, 248, 252, 262, 264], "R": [44, 44, 58, 58, 62, 62, 79, 79, 86, 86, 91, 91, 104, 104, 107, 107, 109, 109, 113, 113, 121, 121, 127, 127, 127, 127, 132, 132, 140, 140, 154, 154, 258, 258, 259, 259], "X": [46, 46, 58, 58, 65, 65, 80, 80, 81, 81, 92, 92, 93, 93, 101, 101, 115, 115, 117, 117, 120, 120, 128, 128, 130, 130, 134, 134, 138, 138, 154, 154, 258, 258, 259, 259], "M": [49, 49, 57, 57, 64, 64, 67, 67, 76, 76, 83, 83, 93, 93, 107, 107, 117, 117, 121, 121, 123, 123, 128, 128, 130, 130, 134, 134, 135, 135, 156, 156, 255, 255, 257, 257], "A": [53, 53, 59, 59, 67, 67, 75, 75, 76, 76, 78, 78, 86, 86, 103, 103, 120, 120, 126, 126, 126, 126, 128, 128, 129, 129, 131, 131, 134, 134, 155, 155, 255, 255, 257, 257]}, "dispersion_cm-1": {"(ζ, 0, 0)": {"ζ = 0": [0, 0, 0, 46, 68, 68, 76, 76, 79, 79, 98, 98, 98, 98, 99, 101, 103, 104, 111, 116, 121, 121, 125, 125, 129, 129, 141, 141, 143, 147, 150, 150, 248, 252, 262, 264], "ζ = 1/4*": [23, 32, 43, 55, 66, 67, 75, 77, 80, 81, 92, 93, 93, 98, 98, 107, 108, 114, 116, 117, 121, 123, 123, 125, 126, 131, 136, 138, 142, 143, 152, 152, 251, 255, 262, 263], "ζ = 1/2": [46, 46, 58, 58, 65, 65, 80, 80, 81, 81, 92, 92, 93, 93, 101, 101, 115, 115, 117, 117, 120, 120, 128, 128, 130, 130, 134, 134, 138, 138, 154, 154, 258, 258, 259, 259]}, "(ζ, ζ, 0)": {"ζ = 0": [0, 0, 0, 46, 68, 68, 76, 76, 79, 79, 98, 98, 98, 98, 99, 101, 103, 104, 111, 116, 121, 121, 125, 125, 129, 129, 141, 141, 143, 147, 150, 150, 248, 252, 262, 264], "ζ = 1/4*": [31, 34, 59, 60, 60, 66, 75, 76, 82, 85, 87, 88, 89, 96, 99, 104, 110, 118, 119, 121, 122, 123, 125, 125, 128, 132, 134, 137, 138, 140, 153, 154, 253, 255, 260, 261], "ζ = 1/2": [49, 49, 57, 57, 64, 64, 67, 67, 76, 76, 83, 83, 93, 93, 107, 107, 117, 117, 121, 121, 123, 123, 128, 128, 130, 130, 134, 134, 135, 135, 156, 156, 255, 255, 257, 257]}, "(0, 0, ζ)": {"ζ = 0": [0, 0, 0, 46, 68, 68, 76, 76, 79, 79, 98, 98, 98, 98, 99, 101, 103, 104, 111, 116, 121, 121, 125, 125, 129, 129, 141, 141, 143, 147, 150, 150, 248, 252, 262, 264], "ζ = 1/4*": [16, 16, 27, 48, 69, 69, 71, 71, 81, 81, 93, 98, 98, 99, 101, 101, 102, 104, 112, 118, 118, 120, 122, 122, 134, 134, 140, 140, 143, 147, 149, 153, 248, 252, 262, 264], "ζ = 1/2": [23, 23, 41, 50, 66, 66, 70, 70, 82, 82, 88, 93, 99, 99, 99, 102, 102, 104, 115, 115, 117, 120, 120, 123, 138, 138, 139, 139, 143, 147, 148, 155, 248, 252, 262, 264]}}, "density_of_states": {"bin_width_cm-1": 20, "percent_of_modes": [0, 3, 8, 12, 16, 16, 25, 8, 0, 0, 0, 0, 8, 3]}, "mean_frequency_cm-1": 120, "mean_frequency_by_element_cm-1": {"K": 113, "Am": 79, "Se": 131}, "debye_temperature_of_the_mean_frequency_K": 229, "widest_gap_cm-1": 92, "branch_groups": [{"branches": 32, "range_cm-1": [0, 156], "kinetic_energy_percent": {"Se": 63, "Am": 19, "K": 19}}, {"branches": 4, "range_cm-1": [248, 264], "kinetic_energy_percent": {"Se": 100}}], "zero_point_energy_meV_per_atom": 22.2, "vibrational_free_energy_meV_per_atom": {"50 K": 21, "100 K": 15, "200 K": -12, "298 K": -50, "600 K": -210, "1000 K": -483}, "vibrational_entropy_J_per_K_mol_atoms": {"50 K": 6.5, "100 K": 17.4, "200 K": 32.3, "298 K": 41.8, "600 K": 58.9, "1000 K": 71.6}, "isochoric_heat_capacity_J_per_K_mol_atoms": {"50 K": 11.6, "100 K": 19.3, "200 K": 23.2, "298 K": 24.1, "600 K": 24.7, "1000 K": 24.9}, "isochoric_specific_heat_at_298_K_J_per_g_K": 0.242, "mean_on_site_force_constant_N_per_m": {"K": 32, "Am": 105, "Se": 98}, "rms_displacement_along_one_axis_at_298_K_Å": {"K": 0.141, "Am": 0.097, "Se": 0.107}, "rms_displacement_along_one_axis_at_0_K_Å": {"K": 0.065, "Am": 0.033, "Se": 0.045}, "rms_displacement_by_axis_at_298_K_Å": {"K": {"c": 0.116, "perpendicular to c": 0.152}, "Am": {"c": 0.103, "perpendicular to c": 0.094}, "Se": {"c": 0.112, "perpendicular to c": 0.105}}}, "ground_state": {"method": "r²SCAN+rVV10", "program": "dft", "energy_above_hull_meV_per_atom": 0, "magnetic_order": "ferromagnetic", "kind_of_order_is_decided_in_this_method": false}, "notes_on_the_results": {"notes": ["The zone's boundary is listed only where a wave doubles the cell. The softest mode there has 50% of its kinetic energy on Am and 50% on Se, and moves the atoms mostly perpendicular to c. Am moves furthest.", "The forces are those of its calculated ferromagnetic order at 0 K.", "The remaining notes are on the crystal's structure and ground state.", "The magnetic order is undecided, since the lowest states are too close to rank with confidence.", "Spin–orbit coupling takes the ground state's density of states at the Fermi level from 0.32 to 0.58 per eV per atom. So large a change may come from a sharp peak, and is then unreliable."]}, "run_times": {"this_property": ["r²SCAN+rVV10 single point, 29 runs (spin-polarised): from 86 s (12 atoms, 256 k-points) to 39 min (24 atoms, 128 k-points) on 16 vCPUs, summing to 9.2 h.", "r²SCAN+rVV10 single point, 3 runs (24 atoms, 384 k-points, spin-polarised): 34 to 45 min each on 32 vCPUs (Intel Xeon), summing to 2.0 h.", "phonopy, phonon spectrum and thermal properties from given force constants (12 atoms): 2 s on 4 vCPUs (AMD EPYC).", "phonopy, phonon density of states from given force constants (12 atoms): 2 s on 4 vCPUs (AMD EPYC).", "phonopy, phonon dispersion from given force constants (12 atoms): 2 s on 4 vCPUs (AMD EPYC).", "Together these used 212 vCPU-hours."]}}